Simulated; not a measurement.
{"property": "how strain changes a point defect's energies", "host": "B20 CoSi", "formula": "CoSi", "defect": "Sn on a site of Co", "symbol": "Sn_Co", "method": "Plane-wave PAW DFT, in a supercell of 128 sites with 4×4×4 k-points, Methfessel–Paxton smearing of 0.2 eV and the defect's own symmetry, at 0 K and without vibrations, dispersion or spin–orbit coupling. It started on that site and was rattled and relaxed, and no other site was searched. PBEsol relaxed the atoms to 0.005 eV/Å without strain, and to 0.01 at each strain of the series. r²SCAN and RPBE each moved the atoms again, without strain. Each method has its own lattice and elastic constants, and its cutoff's middle is 390 eV in PBEsol, 570 eV in r²SCAN and 390 eV in RPBE. Each relaxed cell was searched for lower electronic states of that symmetry. A strained one starts from the unstrained structure and magnetic order, so another form may come lower under strain. Dipoles come from the stress less the perfect supercell's, averaged over the defect's own symmetry.", "known_error": "On about 4×4×4 k-points the main method (PBEsol, or RPBE in Fe, Co and Ni) missed 63 measured volumes of solutes and vacancies in elemental metals by just over 25% of their mean size on average, with every clear sign right, which narrowly fails a mark that was set beforehand. It was worst in iron and for both vacancies that were checked, whose contractions came out about twice the measured ones. No compound was checked. The series' departures from straight lines depend on the k-mesh, and are unsure.", "definitions": "Strain and stress are positive in tension. The conventional cell's a lies along x and its b in the plane of x and y, and tensors are listed as xx, yy, zz, yz, xz and xy. The elastic dipole is minus the formation energy's slope in the strain, with the atoms' chemical potentials fixed. The relaxation volume is that energy's slope in the pressure, where 1 Å³ is 6.24 meV/GPa. It's the crystal's change of volume at a fixed number of sites. An atom's listed neighbours are only its nearest, and may leave out bonds that are over about a tenth longer. Under biaxial strain the crystal is a film on the named plane with a free face, and under uniaxial stress a bar along the named direction with free sides, both by linear elasticity.", "notes": [], "host_crystal": {"space_group": "P2_13", "a_b_c_Å": {"PBEsol": [4.385, 4.385, 4.385], "r²SCAN": [4.382, 4.382, 4.382], "RPBE": [4.458, 4.458, 4.458]}, "volume_per_atom_Å3": {"PBEsol": 10.54, "r²SCAN": 10.52, "RPBE": 11.08}, "bulk_modulus_GPa": {"PBEsol": 241, "r²SCAN": 246, "RPBE": 208}, "elastic_constants_in_PBEsol_GPa": {"C11": 406, "C12": 159, "C44": 131}}, "structure_in_PBEsol": {"point_group_within_0.04_Å": "3", "in_words": "One Sn has 7 Si at 2.55 to 2.64 Å and 6 Co at 2.59 to 2.67 Å, and lies on a site of Co, which in the perfect crystal has 7 neighbours at a mean 2.35 Å.", "nearest_atoms_Å": ["Sn 0.00 0.00 0.00", "Si -1.47 -1.47 -1.47", "Si 0.05 0.90 -2.42", "Si 0.90 -2.42 0.05", "Si -2.42 0.05 0.90", "Co 2.10 0.88 -1.25", "Co 0.88 -1.25 2.10", "Co -1.25 2.10 0.88", "Si 2.46 0.01 0.96", "Si 0.01 0.96 2.46", "Si 0.96 2.46 0.01", "Co 0.84 -1.31 -2.17", "Co -2.17 0.84 -1.31", "Co -1.31 -2.17 0.84"]}, "Bader_charges_and_volumes_in_PBEsol": "Sn +0.41 e and 14.0 Å³; the perfect host's Co -0.54 e and 11.1 Å³; the perfect host's Si +0.54 e and 10.0 Å³", "elastic_dipole_eV": {"PBEsol": [22.7, 22.7, 22.7, 1.7, 1.7, 1.7], "r²SCAN": [23.6, 23.6, 23.6, 1.8, 1.8, 1.8], "RPBE": [21.0, 21.0, 21.0, 1.5, 1.5, 1.5]}, "relaxation_volume_Å3": {"PBEsol": 15.0, "r²SCAN": 15.4, "RPBE": 16.2}, "slopes_of_the_formation_energy": {"meV_per_%_of_biaxial_strain": {"(0 0 1)": {"PBEsol": -275, "r²SCAN": -292, "RPBE": -253}}, "meV_per_%_of_strain_under_uniaxial_stress": {"[1 0 0]": {"PBEsol": -99, "r²SCAN": -105, "RPBE": -91}}}, "agreement_of_the_methods": "Each of the defect's volumes and slopes has 3 methods. Of the 3 that aren't close to zero, they agree on every sign, and their range is a median 13% of the largest size.", "series_in_PBEsol": {"hydrostatic_pressure": {"volume_change_%": [-1.5, 0.0, 1.5], "pressure_GPa": [3.76, 0.0, -3.48], "defect": {"change_in_formation_energy_meV": [346, 0, -334], "mean_distance_from_Sn_to_its_7_nearest_Si_Å": [2.585, 2.6, 2.616]}}, "biaxial_strain_on_(0 0 1)": {"strain_%": [-2.0, -1.0, 0.0, 1.0, 2.0], "stress_GPa": [-9.63, -4.6, 0.0, 4.21, 8.05], "volume_change_per_unit_strain": 1.22, "defect": {"change_in_formation_energy_meV": [566, 280, 0, -271, -534], "mean_distance_from_Sn_to_its_7_nearest_Si_Å": [2.576, 2.588, 2.6, 2.613, 2.627]}}, "uniaxial_stress_along_[1 0 0]": {"strain_%": [-1.0, 0.0, 1.0], "stress_GPa": [-3.31, 0.0, 3.02], "volume_change_per_unit_strain": 0.44, "defect": {"change_in_formation_energy_meV": [100, 0, -98], "mean_distance_from_Sn_to_its_7_nearest_Si_Å": [2.596, 2.6, 2.605]}}}, "run_times": ["PBEsol relaxation, in the DFT code (128 atoms): 23 s on 32 vCPUs (AMD EPYC).", "PBEsol relaxation and search for lower states of the perfect supercell, in the DFT code (128 atoms): 75 s on 32 vCPUs (AMD EPYC).", "PBEsol relaxation and search for lower states, in the DFT code (128 atoms): 261 s on 32 vCPUs (Intel Xeon).", "PBEsol relaxations and searches for lower states under strain of the perfect supercell, in the DFT code, 3 runs (128 atoms): 165 to 366 s each on 32 vCPUs (AMD EPYC).", "PBEsol relaxations and searches for lower states under strain, in the DFT code, 3 runs (128 atoms): 534 to 1,945 s each on 32 vCPUs (AMD EPYC, Intel Xeon).", "r²SCAN relaxation and search for lower states of the perfect supercell, in the DFT code (128 atoms): 139 s on 32 vCPUs (AMD EPYC).", "r²SCAN relaxation and search for lower states, in the DFT code (128 atoms): 682 s on 32 vCPUs (AMD EPYC).", "RPBE relaxation and search for lower states of the perfect supercell, in the DFT code (128 atoms): 73 s on 32 vCPUs (AMD EPYC).", "RPBE relaxation and search for lower states, in the DFT code (128 atoms): 260 s on 32 vCPUs (Intel Xeon)."]}